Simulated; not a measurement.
{"formula": "Ca2RhIrSb2", "space_group": "Ibam", "property": "relaxed structure and formation energy", "method": {"name": "r²SCAN", "program": "dft", "known_error": "On compounds other than oxides and halides in our tests, it missed measured formation enthalpies by 0.06 eV per atom and volumes by 1.6% on average. Its competing phases and elements may have used any of our builds. Put on one zero, their energies agreed within 0.13 meV per atom in nine of ten, but about one magnetic run in fifty ended in another state."}, "notes": ["A learned potential took the relaxation's first steps, and DFT finished it. No distortion of lower symmetry was looked for, except any that an order of spins or orbitals brings, so the crystal may be unstable against one.", "The values with spin–orbit coupling rest on a further run, with no atom moved and the spins started along c. All the others leave it out.", "The hull is built from a list of measured and predicted phases of these elements, in the same method. Most of those were relaxed by a learned potential and then loosely by DFT, which in a few left the potential's cell as it was.", "In our tests the cohesive energies of 22 transition metals missed by 0.4 eV per atom on average, and a compound carries its elements' errors in proportion.", "The states at the Fermi level are averaged over about 0.1 eV.", "The formation energy is relative to fcc Ca, fcc Rh, fcc Ir and rhombohedral Sb.", "Our list of phases has no other structure of this formula, so none was compared."], "caution": "Some of these results are doubtful; see the notes after them.", "structure": {"cell": {"a": 6.144, "b": 14.361, "c": 6.172}, "sites": [["Ca", "8j", 0.247, 0.3444, 0], ["Rh", "4a", 0, 0, 0.25], ["Ir", "4b", 0.5, 0, 0.25], ["Sb", "8j", 0.2474, 0.1099, 0]], "relaxed_in": "r²SCAN", "before_relaxation": {"source": "a calculated one from the Alexandria database", "space_group": "Ibam", "cell": {"a": 6.179, "b": 14.43, "c": 6.191}, "sites": [["Ca", "8j", 0.2473, 0.3432, 0], ["Rh", "4a", 0, 0, 0.25], ["Ir", "4b", 0.5, 0, 0.25], ["Sb", "8j", 0.2481, 0.1107, 0]]}}, "values": {"formation_energy_eV_per_atom": -0.767, "energy_above_hull_meV_per_atom": 88, "cohesive_energy_eV_per_atom": 4.4, "band_gap_eV": 0.0, "states_at_fermi_level_per_eV_per_atom": 0.48, "unenhanced_sommerfeld_coefficient_mJ_per_K2_per_mol_of_atoms": 1.14, "density_g_per_cm3": 7.55, "volume_Å3_per_atom": 22.69, "magnetic_order": "antiferromagnetic", "kind_of_order_is_decided_in_this_method": false, "net_moment_μB_per_formula_unit": 0.0, "formation_energy_with_spin_orbit_eV_per_atom": -0.759, "band_gap_with_spin_orbit_eV": 0.0, "states_at_fermi_level_with_spin_orbit_per_eV_per_atom": 0.49, "dimensions_of_bonding": 3, "is_polar": false, "nearest_neighbours_Å": {"Rh–Sb": 2.68, "Ir–Sb": 2.7, "Ca–Ir": 3.11}, "neighbours": {"Ca": "2 Ir at 3.11 Å, 2 Rh at 3.13 Å and 5 Sb (2 at 3.14, 2 at 3.15 and 1 at 3.37 Å) [1 more Sb at 3.81 Å]", "Rh": "4 Sb at 2.68 Å, 2 Ir at 3.07 Å, 2 Rh at 3.09 Å and 4 Ca at 3.13 Å", "Ir": "4 Sb at 2.70 Å, 2 Rh at 3.07 Å, 2 Ir at 3.09 Å and 4 Ca at 3.11 Å", "Sb": "2 Rh at 2.68 Å, 2 Ir at 2.70 Å and 5 Ca (2 at 3.14, 2 at 3.15 and 1 at 3.37 Å) [1 more Ca at 3.81 Å]"}, "lowest_mixture_of_other_formulas": [{"formula": "Ca4Rh7Sb6", "space_group": "Im-3m", "share_of_atoms": 0.405, "formation_energy_eV_per_atom": -0.829, "structure_is_from": "Alexandria"}, {"formula": "Ca4Sb3", "space_group": "Pbam", "share_of_atoms": 0.259, "formation_energy_eV_per_atom": -1.208, "structure_is_by_analogy": true}, {"formula": "Ca4Ir7Sb6", "space_group": "Im-3m", "share_of_atoms": 0.225, "formation_energy_eV_per_atom": -0.648, "structure_is_by_analogy": true}, {"formula": "CaIr2", "space_group": "P6_3/mmc", "share_of_atoms": 0.111, "formation_energy_eV_per_atom": -0.545, "structure_is_by_analogy": true}], "energy_above_that_mixture_meV_per_atom": 88}, "notes_on_the_results": {"notes": ["The magnetic order is undecided, since the lowest states are too close to rank with confidence. DFT often gives a metal weak moments that the real one lacks, so this one's may not be real."]}, "run_times": {"relaxation_and_ground_state": ["The learned potential PET-MAD, first guess at the structure, which DFT may not use (12 atoms): 9 s on 4 vCPUs (AMD EPYC).", "r²SCAN single point, 5 runs (12 atoms): from 25 s (120 k-points, light settings) to 1.9 min (120 k-points, spin-polarised, light settings) on 4 vCPUs (Intel Xeon), summing to 4.5 min.", "r²SCAN single point, 9 runs (spin-polarised): from 14 s (24 atoms, 60 k-points, light settings) to 2.5 min (24 atoms, 240 k-points) on 16 vCPUs, summing to 8.4 min.", "r²SCAN relaxation, 2 runs (spin-polarised): 25 s (12 atoms, 147 k-points, 5 steps) and 4.6 min (24 atoms, 240 k-points, 4 steps) on 16 vCPUs.", "r²SCAN single point with band energies (24 atoms, 240 k-points, bands at 142 k-points, spin-polarised): 4.3 min on 16 vCPUs (Intel Xeon).", "r²SCAN single point with density of states (24 atoms, 36 k-points, 288-point k-mesh for the density of states, spin-polarised): 97 s on 16 vCPUs (Intel Xeon).", "r²SCAN+SOC single point with density of states (24 atoms, 36 k-points, 288-point k-mesh for the density of states): 4.6 min on 16 vCPUs (Intel Xeon).", "Together these used 6.7 vCPU-hours."]}}